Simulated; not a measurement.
{"material": "Ni₃Sn₄ on Si(110)", "family": "metallic compounds on silicon and germanium", "design": {"semiconductor": "Si", "face": "(110)", "contact": "Ni3Sn4"}, "name": "Ni₃Sn₄ on Si(110)", "semiconductor": "Si", "semiconductor_face": "(110)", "contact": "Ni3Sn4", "contact_structure": "relaxed from COD 2106093", "contact_space_group": "C2/m", "spin": "none, so any magnetic order is left out", "terminating_element": null, "segregated_element": null, "method": "Periodic cells of alternating semiconductor and contact, each with two interfaces and its own orientation of the contact, which takes the strain. The learned potential PET-MAD chose each cell's endings and arrangement. Our DFT code then relaxed all but the semiconductor's middle in r²SCAN (PAW, 480 eV). A barrier joins r²SCAN's Fermi level to the bulk's HSE06 band edges through the electrostatic potential in that middle, with spin–orbit coupling in the valence edge. It and the interface energy are means of the cell's two interfaces. The interface energy is against the bulk semiconductor and the strained contact, whose strain energy is the learned potential's, at the chemical potentials given, which are in the middle of any range that is left free, and against the pure element for any added atoms. That with no reservoir has each cell at the potentials that favour it least, of those that the two crystals allow. A relaxation has settled once its forces are under 0.12 eV/Å and the next step promises under 0.03 eV, or once they are under 0.35 eV/Å and two steps have gained under 0.03 eV.", "check_against_measurements": {"summary": "This method failed its comparison with measurements on such contacts. Against published barriers of 12 compound contacts on Si and Ge, half of them sputtered nitrides and most with one reading, it was 0.30 eV off (root mean square). The difference between two contacts was 0.36 eV off, which is worse than the 0.26 eV of predicting none, and had the right sign in only 7 of 18 pairs that differ by 0.2 eV or more. Three of the nitrides, including the worst miss, had an amorphous layer at the interface, which the calculation lacks, but it fails without them too. SiGe and interface energies are unchecked. So these values are this method's, and aren't known to be a real contact's.", "properties": {}}, "notes": ["every interface is clean and at 0 K; the search lets the outer 3 to 4 Å of each crystal mix, which for a reactive metal can take up most or all of the contact, as that may be only 11 Å thick", "the search is short and can miss the lowest arrangement, and the barriers have no image lowering or band bending", "the k-mesh is shifted to leave out the zone's centre, so states at a band's very edge aren't sampled; a negative barrier means that the Fermi level lies in the band, and its size is rough", "VASP supplied the band edges' small steps from the k-mesh to the true extrema, and the spin–orbit shift"], "caution": "Some of these results are doubtful; see the notes after them.", "electron_barrier_eV": 0.55, "hole_barrier_eV": 0.56, "hse06_band_gap_eV": 1.12, "interface_energy_J_per_m2": 0.45, "interface_energy_with_no_reservoir_J_per_m2": 0.81, "values_are": "means over the cells", "cells_without_a_result": 0, "barrier_standard_error_eV": 0.08, "barrier_standard_error_is": "from the 0.14 eV by which such a contact's cells usually scatter", "chemical_potentials_against_the_elements_eV": {"Si": 0.0, "Ni": -0.29, "Sn": -0.21}, "cells": [{"contact_face": "(100)", "contact_strains_percent": [4.5, -5.2], "area_angstrom2": 41.8, "formula": "Ni20Si52Sn16", "electron_barrier_eV": 0.5, "hole_barrier_eV": 0.62, "interface_energy_J_per_m2": 0.25, "rough_electron_barriers_at_the_semiconductors_upper_and_lower_faces_from_the_field_in_its_middle_eV": [0.64, 0.36], "k_mesh": [4, 4, 1], "largest_force_eV_per_angstrom": 0.111, "relaxation_settled": true, "thickest_mixed_layer_angstrom": 1.8, "contact_atoms": 36, "contact_atoms_over_3.6_angstrom_from_the_semiconductors": 16, "structure_from_the_learned_potential": {"lattice_angstrom": [[3.846, 5.44, 0.0], [-3.846, 5.44, 0.0], [-0.085, 3.045, 37.907]], "species": ["Ni", "Ni", "Sn", "Sn", "Sn", "Sn", "Ni", "Ni", "Ni", "Si", "Si", "Ni", "Si", "Si", "Ni", "Ni", "Si", "Si", "Si", "Si", "Si", "Si", "Si", "Si", "Si", "Si", "Si", "Si", "Si", "Si", "Si", "Si", "Si", "Si", "Si", "Si", "Si", "Si", "Si", "Si", "Si", "Si", "Si", "Si", "Si", "Si", "Si", "Si", "Si", "Si", "Si", "Si", "Si", "Si", "Si", "Si", "Si", "Si", "Si", "Si", "Ni", "Ni", "Si", "Si", "Si", "Si", "Ni", "Ni", "Ni", "Ni", "Sn", "Sn", "Sn", "Sn", "Ni", "Ni", "Sn", "Sn", "Sn", "Sn", "Ni", "Ni", "Ni", "Ni", "Sn", "Sn", "Sn", "Sn"], "cartesian_positions_angstrom": [[1.915, 5.361, -15.885], [-1.9, 5.362, -15.878], [0.009, 3.827, -15.2], [0.007, 9.296, -15.118], [1.96, 6.73, -13.723], [-1.947, 6.723, -13.716], [1.995, 4.14, -13.381], [-1.982, 4.129, -13.382], [0.007, 2.713, -12.846], [0.006, 4.917, -12.314], [0.006, 9.538, -11.956], [0.003, 7.135, -11.457], [-1.69, 2.926, -11.363], [1.701, 2.93, -11.366], [1.924, 5.219, -11.11], [-1.91, 5.219, -11.113], [0.01, -0.016, -9.724], [0.008, 5.318, -9.731], [-1.889, 6.906, -9.588], [1.91, 6.902, -9.584], [0.007, 9.551, -7.746], [0.007, 4.064, -7.724], [1.948, 2.737, -7.639], [-1.935, 2.737, -7.638], [-1.915, 6.785, -5.753], [1.924, 6.785, -5.753], [-3.843, 5.436, -5.786], [0.004, 5.427, -5.788], [0.0, 9.519, -3.846], [0.0, 4.08, -3.846], [1.923, 2.72, -3.846], [-1.923, 2.72, -3.846], [-1.923, 6.8, -1.923], [1.923, 6.8, -1.923], [-3.846, 5.44, -1.923], [0.0, 5.44, -1.923], [0.0, 9.519, 0.0], [0.0, 4.08, 0.0], [-1.923, 8.159, 0.0], [-1.923, 2.72, 0.0], [-1.923, 6.8, 1.923], [1.923, 6.8, 1.923], [-3.846, 5.44, 1.923], [0.0, 5.44, 1.923], [0.0, 9.519, 3.846], [0.0, 4.08, 3.846], [-1.923, 8.159, 3.846], [-1.923, 2.72, 3.846], [-1.93, 6.801, 5.789], [1.921, 6.793, 5.767], [-3.854, 5.437, 5.771], [-0.003, 5.45, 5.762], [0.006, 4.078, 7.661], [-0.014, 9.517, 7.691], [-1.931, 2.732, 7.666], [-1.927, 8.137, 7.742], [-0.028, 10.866, 9.617], [-0.11, 5.188, 9.728], [-1.927, 6.784, 9.707], [2.077, 7.184, 9.799], [1.864, 5.223, 10.87], [0.069, 7.075, 11.046], [-0.733, 3.425, 11.18], [-0.031, 9.401, 11.518], [-2.057, 8.008, 11.778], [1.819, 6.803, 12.594], [-2.11, 3.883, 12.933], [2.007, 4.416, 13.123], [-0.013, 2.629, 13.202], [-0.169, 7.833, 13.407], [-0.274, 5.355, 13.903], [-3.62, 5.613, 13.957], [1.861, 2.999, 15.219], [-2.035, 2.848, 15.288], [-0.152, 6.843, 16.042], [-0.007, 1.496, 16.085], [1.859, 5.449, 16.9], [-2.015, 5.367, 16.955], [-0.054, 2.984, 18.097], [-0.103, 8.385, 18.065], [-0.074, 5.712, 18.683], [-0.084, 0.304, 18.692], [1.863, 4.146, 19.404], [-2.02, 4.124, 19.385], [1.836, 6.914, 19.966], [-1.996, 6.904, 19.984], [-0.08, 4.408, 21.123], [-0.077, 9.901, 21.161]]}, "structure_relaxed_in_r2scan": {"lattice_angstrom": [[3.846, 5.44, 0.0], [-3.846, 5.44, 0.0], [-0.089, 3.083, 37.952]], "species": ["Ni", "Ni", "Sn", "Sn", "Sn", "Sn", "Ni", "Ni", "Ni", "Si", "Si", "Ni", "Si", "Si", "Ni", "Ni", "Si", "Si", "Si", "Si", "Si", "Si", "Si", "Si", "Si", "Si", "Si", "Si", "Si", "Si", "Si", "Si", "Si", "Si", "Si", "Si", "Si", "Si", "Si", "Si", "Si", "Si", "Si", "Si", "Si", "Si", "Si", "Si", "Si", "Si", "Si", "Si", "Si", "Si", "Si", "Si", "Si", "Si", "Si", "Si", "Ni", "Ni", "Si", "Si", "Si", "Si", "Ni", "Ni", "Ni", "Ni", "Sn", "Sn", "Sn", "Sn", "Ni", "Ni", "Sn", "Sn", "Sn", "Sn", "Ni", "Ni", "Ni", "Ni", "Sn", "Sn", "Sn", "Sn"], "cartesian_positions_angstrom": [[1.941, 5.336, -15.946], [-1.935, 5.337, -15.936], [0.004, 3.821, -15.245], [0.004, 9.221, -15.107], [2.092, 6.691, -13.794], [-2.083, 6.704, -13.793], [2.002, 4.151, -13.354], [-1.987, 4.169, -13.359], [0.0, 2.774, -12.876], [0.004, 5.042, -12.381], [0.005, 9.493, -11.894], [0.002, 7.147, -11.172], [-1.654, 2.949, -11.356], [1.647, 2.963, -11.346], [1.909, 5.205, -11.064], [-1.899, 5.195, -11.06], [0.004, -0.014, -9.731], [0.005, 5.212, -9.774], [-1.919, 6.933, -9.602], [1.923, 6.933, -9.598], [0.002, 9.554, -7.751], [0.004, 4.08, -7.704], [1.941, 2.734, -7.638], [-1.934, 2.736, -7.636], [-1.921, 6.792, -5.75], [1.925, 6.792, -5.75], [-3.844, 5.433, -5.787], [0.002, 5.438, -5.775], [0.0, 9.519, -3.846], [0.0, 4.08, -3.846], [1.923, 2.72, -3.846], [-1.923, 2.72, -3.846], [-1.923, 6.8, -1.923], [1.923, 6.8, -1.923], [-3.846, 5.44, -1.923], [0.0, 5.44, -1.923], [0.0, 9.519, 0.0], [0.0, 4.08, 0.0], [-1.923, 8.159, 0.0], [-1.923, 2.72, 0.0], [-1.923, 6.8, 1.923], [1.923, 6.8, 1.923], [-3.846, 5.44, 1.923], [0.0, 5.44, 1.923], [0.0, 9.519, 3.846], [0.0, 4.08, 3.846], [-1.923, 8.159, 3.846], [-1.923, 2.72, 3.846], [-1.925, 6.806, 5.786], [1.927, 6.795, 5.76], [-3.848, 5.437, 5.759], [0.002, 5.452, 5.758], [0.015, 4.09, 7.667], [-0.004, 9.523, 7.671], [-1.923, 2.742, 7.654], [-1.918, 8.14, 7.738], [-0.012, 10.874, 9.58], [-0.117, 5.182, 9.745], [-1.92, 6.783, 9.696], [2.105, 7.176, 9.772], [1.905, 5.218, 10.848], [0.094, 7.085, 11.018], [-0.743, 3.405, 11.168], [-0.017, 9.394, 11.464], [-2.04, 7.972, 11.787], [1.796, 6.791, 12.6], [-2.131, 3.845, 12.902], [2.002, 4.417, 13.075], [-0.017, 2.641, 13.21], [-0.205, 7.803, 13.385], [-0.293, 5.334, 13.936], [-3.616, 5.606, 13.943], [1.844, 3.026, 15.221], [-2.035, 2.876, 15.288], [-0.159, 6.854, 16.047], [-0.03, 1.484, 16.091], [1.845, 5.434, 16.903], [-2.031, 5.336, 16.945], [-0.059, 2.992, 18.089], [-0.116, 8.404, 18.066], [-0.084, 5.732, 18.632], [-0.093, 0.296, 18.675], [1.847, 4.152, 19.43], [-2.021, 4.141, 19.411], [1.832, 6.906, 19.981], [-2.008, 6.898, 19.995], [-0.086, 4.459, 21.12], [-0.089, 9.911, 21.181]]}}, {"contact_face": "(100)", "contact_strains_percent": [4.5, -5.2], "area_angstrom2": 62.8, "formula": "Ni27Si78Sn24", "electron_barrier_eV": 0.58, "hole_barrier_eV": 0.54, "interface_energy_J_per_m2": 0.45, "rough_electron_barriers_at_the_semiconductors_upper_and_lower_faces_from_the_field_in_its_middle_eV": [0.64, 0.52], "k_mesh": [4, 4, 1], "largest_force_eV_per_angstrom": 0.108, "relaxation_settled": true, "thickest_mixed_layer_angstrom": 1.2, "contact_atoms": 51, "contact_atoms_over_3.6_angstrom_from_the_semiconductors": 24, "structure_from_the_learned_potential": {"lattice_angstrom": [[3.846, 5.44, 0.0], [-7.693, 5.44, 0.0], [2.23, -0.994, 37.868]], "species": ["Ni", "Ni", "Ni", "Sn", "Sn", "Sn", "Sn", "Sn", "Sn", "Ni", "Ni", "Ni", "Ni", "Ni", "Ni", "Si", "Si", "Si", "Si", "Si", "Si", "Ni", "Si", "Si", "Si", "Si", "Si", "Si", "Si", "Si", "Si", "Si", "Si", "Si", "Si", "Si", "Si", "Si", "Si", "Si", "Si", "Si", "Si", "Si", "Si", "Si", "Si", "Si", "Si", "Si", "Si", "Si", "Si", "Si", "Si", "Si", "Si", "Si", "Si", "Si", "Si", "Si", "Si", "Si", "Si", "Si", "Si", "Si", "Si", "Si", "Si", "Si", "Si", "Si", "Si", "Si", "Si", "Si", "Si", "Si", "Si", "Si", "Si", "Si", "Si", "Si", "Si", "Si", "Si", "Ni", "Ni", "Ni", "Si", "Si", "Ni", "Si", "Si", "Si", "Ni", "Ni", "Ni", "Ni", "Sn", "Sn", "Sn", "Sn", "Sn", "Sn", "Ni", "Ni", "Ni", "Sn", "Sn", "Sn", "Sn", "Sn", "Sn", "Ni", "Ni", "Ni", "Ni", "Ni", "Ni", "Sn", "Sn", "Sn", "Sn", "Sn", "Sn"], "cartesian_positions_angstrom": [[-2.615, 8.871, -16.037], [-1.287, 5.13, -15.963], [-0.119, 1.438, -15.958], [-3.27, 6.546, -15.252], [2.958, 4.563, -15.136], [-2.088, 2.897, -15.004], [0.098, 5.649, -13.896], [-5.298, 4.104, -13.908], [-6.451, 7.152, -13.896], [-1.353, 1.033, -13.281], [-3.557, 8.465, -13.194], [-4.107, 6.105, -12.942], [1.803, 3.987, -12.845], [0.193, 7.962, -12.839], [-1.98, 4.66, -12.811], [-1.976, 7.024, -12.161], [-4.023, 10.353, -11.996], [-1.803, 2.545, -11.618], [-4.994, 7.752, -11.605], [-0.012, 4.123, -11.537], [-3.783, 4.36, -11.544], [0.417, 1.767, -11.458], [-1.951, 6.738, -9.742], [-0.022, 0.057, -9.699], [-0.01, 5.439, -9.587], [1.888, 6.843, -9.559], [-5.737, 6.85, -9.56], [-3.874, 5.39, -9.471], [-1.932, 8.124, -7.791], [-3.805, 9.546, -7.753], [0.004, 4.098, -7.669], [-1.906, 2.731, -7.642], [1.943, 2.785, -7.671], [-3.858, 4.021, -7.612], [-1.937, 6.807, -5.804], [-5.76, 6.816, -5.774], [-1.908, 1.344, -5.753], [-3.855, 5.442, -5.749], [0.022, -0.001, -5.79], [-0.005, 5.456, -5.757], [-3.846, 4.08, -3.846], [-3.846, 9.519, -3.846], [0.0, 4.08, -3.846], [-1.923, 8.159, -3.846], [1.923, 2.72, -3.846], [-1.923, 2.72, -3.846], [-1.923, 6.8, -1.923], [-5.77, 6.8, -1.923], [-1.923, 1.36, -1.923], [-3.846, 5.44, -1.923], [0.0, 0.0, -1.923], [0.0, 5.44, -1.923], [-3.846, 4.08, 0.0], [-3.846, 9.519, 0.0], [0.0, 4.08, 0.0], [-1.923, 8.159, 0.0], [1.923, 2.72, 0.0], [-1.923, 2.72, 0.0], [-1.923, 6.8, 1.923], [-5.77, 6.8, 1.923], [-1.923, 1.36, 1.923], [-3.846, 5.44, 1.923], [0.0, 0.0, 1.923], [0.0, 5.44, 1.923], [-3.846, 4.08, 3.846], [-3.846, 9.519, 3.846], [0.0, 4.08, 3.846], [-1.923, 8.159, 3.846], [1.923, 2.72, 3.846], [-1.923, 2.72, 3.846], [-1.931, 6.79, 5.772], [-5.77, 6.809, 5.757], [-1.923, 1.334, 5.752], [-3.847, 5.42, 5.782], [0.01, 0.004, 5.771], [-0.019, 5.444, 5.786], [1.881, 2.816, 7.616], [-3.822, 4.013, 7.687], [-3.818, 9.502, 7.68], [-1.888, 2.644, 7.69], [-1.914, 8.125, 7.714], [-0.068, 4.128, 7.751], [-5.812, 6.858, 9.445], [-3.926, 5.487, 9.504], [-1.609, 1.363, 9.685], [-3.653, 10.665, 9.745], [-2.131, 6.97, 9.776], [-0.544, 5.17, 9.866], [-1.535, 3.263, 11.155], [-2.796, 8.731, 11.265], [0.763, 6.317, 11.254], [0.344, 1.896, 11.3], [-5.116, 8.057, 11.385], [-4.328, 4.38, 11.506], [2.947, 4.898, 11.759], [0.691, 4.173, 12.03], [-1.22, 7.341, 12.176], [-6.497, 5.458, 12.297], [-3.085, 2.925, 12.732], [-4.523, 6.367, 12.848], [-5.358, 3.923, 13.488], [0.04, 5.844, 13.499], [-1.185, 1.403, 13.644], [-2.426, 5.143, 13.774], [-3.954, 8.623, 13.924], [0.847, 4.041, 15.094], [-5.573, 5.952, 15.186], [-0.326, 7.821, 15.184], [0.045, 1.792, 15.907], [-1.13, 5.504, 15.942], [-2.457, 9.05, 15.966], [3.168, 4.95, 16.81], [-1.912, 3.191, 16.814], [-3.207, 6.748, 16.813], [0.277, 5.961, 17.978], [-4.893, 4.151, 17.971], [1.484, 2.317, 17.96], [-0.998, 1.451, 18.561], [-2.242, 5.08, 18.562], [-3.573, 8.684, 18.543], [1.995, 4.526, 19.286], [-3.119, 2.737, 19.266], [-4.444, 6.35, 19.234], [-6.978, 5.441, 19.877], [-0.506, 3.651, 19.889], [-1.803, 7.287, 19.845], [1.689, 6.489, 21.071], [-3.452, 4.703, 20.971], [-4.781, 8.206, 21.02]]}, "structure_relaxed_in_r2scan": {"lattice_angstrom": [[3.846, 5.44, 0.0], [-7.693, 5.44, 0.0], [2.248, -0.967, 37.872]], "species": ["Ni", "Ni", "Ni", "Sn", "Sn", "Sn", "Sn", "Sn", "Sn", "Ni", "Ni", "Ni", "Ni", "Ni", "Ni", "Si", "Si", "Si", "Si", "Si", "Si", "Ni", "Si", "Si", "Si", "Si", "Si", "Si", "Si", "Si", "Si", "Si", "Si", "Si", "Si", "Si", "Si", "Si", "Si", "Si", "Si", "Si", "Si", "Si", "Si", "Si", "Si", "Si", "Si", "Si", "Si", "Si", "Si", "Si", "Si", "Si", "Si", "Si", "Si", "Si", "Si", "Si", "Si", "Si", "Si", "Si", "Si", "Si", "Si", "Si", "Si", "Si", "Si", "Si", "Si", "Si", "Si", "Si", "Si", "Si", "Si", "Si", "Si", "Si", "Si", "Si", "Si", "Si", "Si", "Ni", "Ni", "Ni", "Si", "Si", "Ni", "Si", "Si", "Si", "Ni", "Ni", "Ni", "Ni", "Sn", "Sn", "Sn", "Sn", "Sn", "Sn", "Ni", "Ni", "Ni", "Sn", "Sn", "Sn", "Sn", "Sn", "Sn", "Ni", "Ni", "Ni", "Ni", "Ni", "Ni", "Sn", "Sn", "Sn", "Sn", "Sn", "Sn"], "cartesian_positions_angstrom": [[-2.656, 8.859, -16.054], [-1.331, 5.147, -15.946], [-0.141, 1.432, -15.962], [-3.337, 6.547, -15.271], [2.912, 4.556, -15.166], [-2.125, 2.889, -15.023], [0.07, 5.656, -13.884], [-5.307, 4.097, -13.901], [-6.497, 7.136, -13.868], [-1.351, 1.02, -13.312], [-3.575, 8.468, -13.201], [-4.148, 6.11, -12.931], [1.781, 4.004, -12.858], [0.18, 7.955, -12.789], [-1.987, 4.63, -12.826], [-1.995, 7.022, -12.183], [-4.052, 10.329, -11.977], [-1.786, 2.529, -11.624], [-5.033, 7.786, -11.618], [-0.023, 4.101, -11.53], [-3.764, 4.387, -11.532], [0.393, 1.731, -11.378], [-1.933, 6.744, -9.753], [-0.002, 0.039, -9.692], [0.002, 5.428, -9.596], [1.902, 6.824, -9.567], [-5.693, 6.871, -9.56], [-3.85, 5.391, -9.451], [-1.919, 8.123, -7.79], [-3.785, 9.552, -7.742], [0.015, 4.098, -7.671], [-1.891, 2.722, -7.65], [1.957, 2.789, -7.669], [-3.842, 4.015, -7.604], [-1.928, 6.807, -5.807], [-5.748, 6.821, -5.772], [-1.901, 1.344, -5.756], [-3.846, 5.438, -5.746], [0.033, 0.002, -5.786], [0.001, 5.452, -5.76], [-3.846, 4.08, -3.846], [-3.846, 9.519, -3.846], [0.0, 4.08, -3.846], [-1.923, 8.159, -3.846], [1.923, 2.72, -3.846], [-1.923, 2.72, -3.846], [-1.923, 6.8, -1.923], [-5.77, 6.8, -1.923], [-1.923, 1.36, -1.923], [-3.846, 5.44, -1.923], [0.0, 0.0, -1.923], [0.0, 5.44, -1.923], [-3.846, 4.08, 0.0], [-3.846, 9.519, 0.0], [0.0, 4.08, 0.0], [-1.923, 8.159, 0.0], [1.923, 2.72, 0.0], [-1.923, 2.72, 0.0], [-1.923, 6.8, 1.923], [-5.77, 6.8, 1.923], [-1.923, 1.36, 1.923], [-3.846, 5.44, 1.923], [0.0, 0.0, 1.923], [0.0, 5.44, 1.923], [-3.846, 4.08, 3.846], [-3.846, 9.519, 3.846], [0.0, 4.08, 3.846], [-1.923, 8.159, 3.846], [1.923, 2.72, 3.846], [-1.923, 2.72, 3.846], [-1.916, 6.783, 5.766], [-5.75, 6.805, 5.753], [-1.923, 1.33, 5.765], [-3.83, 5.407, 5.789], [0.022, 0.007, 5.763], [-0.013, 5.429, 5.781], [1.909, 2.815, 7.601], [-3.792, 4.011, 7.711], [-3.781, 9.492, 7.649], [-1.869, 2.599, 7.734], [-1.885, 8.111, 7.703], [-0.055, 4.099, 7.733], [-5.789, 6.896, 9.446], [-3.91, 5.511, 9.521], [-1.539, 1.297, 9.766], [-3.541, 10.619, 9.694], [-2.111, 6.994, 9.786], [-0.592, 5.133, 9.828], [-1.487, 3.259, 11.132], [-2.789, 8.807, 11.229], [0.66, 6.344, 11.212], [0.416, 1.92, 11.319], [-5.08, 8.126, 11.365], [-4.419, 4.423, 11.51], [2.879, 4.998, 11.58], [0.72, 4.21, 12.028], [-1.228, 7.4, 12.182], [-6.643, 5.424, 12.37], [-3.088, 2.981, 12.678], [-4.697, 6.379, 12.845], [-5.404, 3.911, 13.501], [0.04, 5.898, 13.488], [-1.217, 1.395, 13.664], [-2.466, 5.233, 13.716], [-3.934, 8.532, 13.958], [0.848, 4.075, 15.078], [-5.606, 5.926, 15.237], [-0.325, 7.841, 15.194], [0.049, 1.822, 15.915], [-1.143, 5.529, 15.918], [-2.466, 9.024, 16.015], [3.132, 4.978, 16.775], [-1.918, 3.203, 16.785], [-3.246, 6.732, 16.814], [0.269, 5.973, 17.982], [-4.871, 4.162, 17.998], [1.48, 2.352, 17.972], [-1.01, 1.464, 18.535], [-2.257, 5.072, 18.52], [-3.601, 8.695, 18.5], [2.001, 4.554, 19.326], [-3.108, 2.745, 19.321], [-4.461, 6.368, 19.277], [-6.984, 5.458, 19.867], [-0.51, 3.668, 19.882], [-1.829, 7.275, 19.828], [1.702, 6.504, 21.093], [-3.426, 4.725, 20.979], [-4.794, 8.227, 21.034]]}}, {"contact_face": "(100)", "contact_strains_percent": [3.9, -4.7], "area_angstrom2": 83.7, "formula": "Ni36Si104Sn32", "electron_barrier_eV": 0.58, "hole_barrier_eV": 0.53, "interface_energy_J_per_m2": 0.64, "rough_electron_barriers_at_the_semiconductors_upper_and_lower_faces_from_the_field_in_its_middle_eV": [0.65, 0.52], "k_mesh": [4, 2, 1], "largest_force_eV_per_angstrom": 0.087, "relaxation_settled": true, "thickest_mixed_layer_angstrom": 0.8, "contact_atoms": 68, "contact_atoms_over_3.6_angstrom_from_the_semiconductors": 34, "structure_from_the_learned_potential": {"lattice_angstrom": [[3.846, 5.44, 0.0], [-11.539, 5.44, 0.0], [4.536, -3.474, 37.888]], "species": ["Sn", "Sn", "Sn", "Sn", "Sn", "Sn", "Sn", "Sn", "Ni", "Ni", "Ni", "Ni", "Ni", "Ni", "Ni", "Ni", "Si", "Si", "Si", "Ni", "Si", "Si", "Si", "Ni", "Si", "Si", "Si", "Si", "Si", "Si", "Si", "Si", "Si", "Si", "Si", "Si", "Si", "Si", "Si", "Si", "Si", "Si", "Si", "Si", "Si", "Si", "Si", "Si", "Si", "Si", "Si", "Si", "Si", "Si", "Si", "Si", "Si", "Si", "Si", "Si", "Si", "Si", "Si", "Si", "Si", "Si", "Si", "Si", "Si", "Si", "Si", "Si", "Si", "Si", "Si", "Si", "Si", "Si", "Si", "Si", "Si", "Si", "Si", "Si", "Si", "Si", "Si", "Si", "Si", "Si", "Si", "Si", "Si", "Si", "Si", "Si", "Si", "Si", "Si", "Si", "Si", "Si", "Si", "Si", "Si", "Si", "Si", "Si", "Si", "Si", "Si", "Si", "Si", "Si", "Si", "Ni", "Si", "Ni", "Si", "Si", "Si", "Si", "Si", "Si", "Ni", "Ni", "Ni", "Ni", "Ni", "Ni", "Ni", "Ni", "Sn", "Sn", "Sn", "Sn", "Sn", "Sn", "Sn", "Sn", "Ni", "Ni", "Ni", "Ni", "Sn", "Sn", "Sn", "Sn", "Sn", "Sn", "Sn", "Sn", "Ni", "Ni", "Ni", "Ni", "Ni", "Ni", "Ni", "Ni", "Sn", "Sn", "Sn", "Sn", "Sn", "Sn", "Sn", "Sn", "Ni", "Ni", "Ni", "Ni"], "cartesian_positions_angstrom": [[-4.831, 4.652, -15.187], [1.004, 2.025, -15.048], [-5.846, 8.635, -15.033], [0.008, 6.212, -15.002], [-1.597, 3.606, -14.186], [3.054, 4.94, -14.004], [-2.808, 7.507, -13.914], [-7.493, 5.921, -13.78], [-9.953, 5.343, -13.683], [0.74, 4.14, -13.418], [-5.086, 6.595, -13.384], [-3.701, 2.756, -13.139], [-5.724, 4.176, -12.79], [-7.249, 8.325, -12.768], [-1.329, 5.749, -12.769], [0.233, 1.716, -12.421], [-3.609, 5.063, -12.188], [2.091, 3.001, -11.823], [-2.005, 2.086, -11.772], [-8.845, 6.291, -11.605], [-5.358, 7.956, -11.599], [-6.716, 10.195, -11.588], [-1.365, 7.777, -11.583], [2.534, 5.242, -11.509], [-7.559, 4.209, -11.515], [-0.393, 3.966, -11.489], [-3.776, 5.461, -9.769], [-9.716, 6.936, -9.643], [-7.647, 5.603, -9.631], [-2.086, 1.205, -9.613], [-5.66, 6.837, -9.577], [3.818, 5.463, -9.531], [-0.106, 5.258, -9.523], [-1.87, 6.806, -9.523], [-3.806, 4.102, -7.795], [-7.693, 4.163, -7.729], [-1.965, 2.64, -7.708], [1.948, 2.751, -7.679], [-5.716, 8.191, -7.676], [-7.66, 9.505, -7.663], [-5.759, 2.803, -7.688], [-0.039, 3.98, -7.608], [-5.739, 6.807, -5.77], [-1.926, 6.833, -5.783], [-9.603, 6.799, -5.772], [-1.947, 1.327, -5.761], [-7.675, 5.46, -5.764], [-3.823, 5.434, -5.812], [-11.534, 5.446, -5.759], [-0.033, 5.429, -5.755], [-7.693, 4.08, -3.846], [-3.846, 4.08, -3.846], [-7.693, 9.519, -3.846], [0.0, 4.08, -3.846], [-5.77, 8.159, -3.846], [-5.77, 2.72, -3.846], [-9.616, 8.159, -3.846], [-1.923, 2.72, -3.846], [-5.77, 6.8, -1.923], [-1.923, 6.8, -1.923], [-9.616, 6.8, -1.923], [-1.923, 1.36, -1.923], [-7.693, 5.44, -1.923], [-3.846, 5.44, -1.923], [-11.539, 5.44, -1.923], [0.0, 5.44, -1.923], [-7.693, 4.08, 0.0], [-3.846, 4.08, 0.0], [-7.693, 9.519, 0.0], [0.0, 4.08, 0.0], [-5.77, 8.159, 0.0], [-5.77, 2.72, 0.0], [-9.616, 8.159, 0.0], [-1.923, 2.72, 0.0], [-5.77, 6.8, 1.923], [-1.923, 6.8, 1.923], [-9.616, 6.8, 1.923], [-1.923, 1.36, 1.923], [-7.693, 5.44, 1.923], [-3.846, 5.44, 1.923], [-11.539, 5.44, 1.923], [0.0, 5.44, 1.923], [-7.693, 4.08, 3.846], [-3.846, 4.08, 3.846], [-7.693, 9.519, 3.846], [0.0, 4.08, 3.846], [-5.77, 8.159, 3.846], [-5.77, 2.72, 3.846], [-9.616, 8.159, 3.846], [-1.923, 2.72, 3.846], [-5.773, 6.81, 5.792], [-1.938, 6.81, 5.79], [-9.615, 6.776, 5.754], [-1.917, 1.348, 5.74], [-7.691, 5.43, 5.791], [-3.859, 5.441, 5.779], [-11.54, 5.418, 5.793], [-0.004, 5.457, 5.735], [0.02, 4.046, 7.598], [-1.921, 2.745, 7.618], [-3.868, 4.06, 7.697], [-5.78, 8.16, 7.74], [-9.613, 8.128, 7.672], [-5.807, 2.739, 7.727], [-7.705, 9.491, 7.736], [-7.712, 4.102, 7.751], [0.038, 5.476, 9.413], [-1.901, 1.358, 9.48], [-3.837, 5.39, 9.646], [-1.896, 6.756, 9.631], [-9.636, 6.788, 9.612], [-7.721, 10.85, 9.674], [-5.759, 6.83, 9.719], [-7.682, 5.417, 9.77], [-1.927, 2.708, 11.377], [-8.33, 7.874, 11.359], [-0.175, 4.435, 11.463], [-2.53, 4.928, 11.637], [0.845, 2.273, 11.56], [-7.718, 3.876, 11.606], [-6.047, 8.178, 11.703], [-4.744, 4.672, 11.857], [-7.796, 10.108, 11.955], [-1.731, 7.135, 11.956], [-6.645, 5.943, 12.137], [-4.089, 6.959, 12.374], [-9.462, 4.826, 12.705], [-3.723, 2.762, 12.774], [1.676, 3.962, 12.786], [-6.191, 3.505, 13.199], [-0.526, 5.605, 13.343], [0.536, 1.193, 13.44], [-1.968, 0.968, 13.662], [-8.474, 7.259, 13.79], [-2.933, 4.838, 14.122], [-4.519, 8.401, 14.539], [-5.796, 5.738, 14.662], [0.26, 3.509, 14.943], [-0.784, 7.571, 15.126], [-6.536, 10.372, 15.221], [-6.432, 3.688, 16.035], [-7.046, 7.852, 15.838], [-0.592, 1.197, 15.881], [-1.439, 5.2, 16.007], [-3.202, 6.821, 17.025], [-8.028, 5.568, 16.905], [2.512, 4.134, 16.76], [-2.287, 2.82, 16.86], [-5.828, 8.295, 18.008], [0.877, 1.546, 17.941], [-0.06, 5.597, 18.019], [-4.905, 4.205, 18.007], [-7.283, 3.555, 18.604], [-8.243, 7.653, 18.484], [-1.498, 0.815, 18.488], [-2.469, 4.85, 18.567], [-4.32, 6.548, 19.382], [-9.128, 5.244, 19.318], [1.464, 3.861, 19.312], [-3.358, 2.478, 19.354], [-1.898, 7.207, 19.928], [-6.725, 5.895, 19.888], [-7.667, 9.975, 19.807], [-0.936, 3.121, 19.858], [-4.469, 8.692, 21.018], [-9.273, 7.367, 20.984], [1.25, 5.924, 20.994], [-3.54, 4.567, 21.036], [-5.339, 6.358, 21.914], [-10.085, 4.969, 21.835], [0.457, 3.568, 21.881], [-4.311, 2.162, 21.936]]}, "structure_relaxed_in_r2scan": {"lattice_angstrom": [[3.846, 5.44, 0.0], [-11.539, 5.44, 0.0], [4.583, -3.436, 37.909]], "species": ["Sn", "Sn", "Sn", "Sn", "Sn", "Sn", "Sn", "Sn", "Ni", "Ni", "Ni", "Ni", "Ni", "Ni", "Ni", "Ni", "Si", "Si", "Si", "Ni", "Si", "Si", "Si", "Ni", "Si", "Si", "Si", "Si", "Si", "Si", "Si", "Si", "Si", "Si", "Si", "Si", "Si", "Si", "Si", "Si", "Si", "Si", "Si", "Si", "Si", "Si", "Si", "Si", "Si", "Si", "Si", "Si", "Si", "Si", "Si", "Si", "Si", "Si", "Si", "Si", "Si", "Si", "Si", "Si", "Si", "Si", "Si", "Si", "Si", "Si", "Si", "Si", "Si", "Si", "Si", "Si", "Si", "Si", "Si", "Si", "Si", "Si", "Si", "Si", "Si", "Si", "Si", "Si", "Si", "Si", "Si", "Si", "Si", "Si", "Si", "Si", "Si", "Si", "Si", "Si", "Si", "Si", "Si", "Si", "Si", "Si", "Si", "Si", "Si", "Si", "Si", "Si", "Si", "Si", "Si", "Ni", "Si", "Ni", "Si", "Si", "Si", "Si", "Si", "Si", "Ni", "Ni", "Ni", "Ni", "Ni", "Ni", "Ni", "Ni", "Sn", "Sn", "Sn", "Sn", "Sn", "Sn", "Sn", "Sn", "Ni", "Ni", "Ni", "Ni", "Sn", "Sn", "Sn", "Sn", "Sn", "Sn", "Sn", "Sn", "Ni", "Ni", "Ni", "Ni", "Ni", "Ni", "Ni", "Ni", "Sn", "Sn", "Sn", "Sn", "Sn", "Sn", "Sn", "Sn", "Ni", "Ni", "Ni", "Ni"], "cartesian_positions_angstrom": [[-4.889, 4.638, -15.18], [0.988, 1.999, -15.058], [-5.895, 8.626, -15.067], [-0.038, 6.208, -14.995], [-1.605, 3.59, -14.203], [3.04, 4.971, -13.966], [-2.813, 7.482, -13.961], [-7.512, 5.931, -13.813], [-9.944, 5.315, -13.653], [0.747, 4.114, -13.458], [-5.088, 6.583, -13.387], [-3.701, 2.818, -13.107], [-5.765, 4.156, -12.778], [-7.232, 8.281, -12.816], [-1.343, 5.742, -12.782], [0.197, 1.737, -12.463], [-3.63, 5.077, -12.205], [2.131, 3.005, -11.869], [-1.994, 2.126, -11.765], [-8.885, 6.265, -11.581], [-5.392, 7.951, -11.575], [-6.775, 10.126, -11.593], [-1.376, 7.737, -11.604], [2.461, 5.281, -11.452], [-7.616, 4.216, -11.542], [-0.334, 4.001, -11.499], [-3.761, 5.446, -9.768], [-9.718, 6.95, -9.63], [-7.648, 5.614, -9.635], [-2.083, 1.226, -9.593], [-5.646, 6.82, -9.562], [3.839, 5.468, -9.53], [-0.08, 5.259, -9.5], [-1.864, 6.799, -9.515], [-3.791, 4.096, -7.792], [-7.69, 4.158, -7.742], [-1.951, 2.638, -7.691], [1.958, 2.755, -7.662], [-5.715, 8.187, -7.676], [-7.655, 9.513, -7.654], [-5.748, 2.801, -7.686], [-0.027, 3.985, -7.588], [-5.735, 6.808, -5.771], [-1.924, 6.838, -5.781], [-9.595, 6.794, -5.769], [-1.939, 1.323, -5.755], [-7.667, 5.453, -5.777], [-3.82, 5.432, -5.814], [-11.528, 5.443, -5.757], [-0.032, 5.435, -5.746], [-7.693, 4.08, -3.846], [-3.846, 4.08, -3.846], [-7.693, 9.519, -3.846], [0.0, 4.08, -3.846], [-5.77, 8.159, -3.846], [-5.77, 2.72, -3.846], [-9.616, 8.159, -3.846], [-1.923, 2.72, -3.846], [-5.77, 6.8, -1.923], [-1.923, 6.8, -1.923], [-9.616, 6.8, -1.923], [-1.923, 1.36, -1.923], [-7.693, 5.44, -1.923], [-3.846, 5.44, -1.923], [-11.539, 5.44, -1.923], [0.0, 5.44, -1.923], [-7.693, 4.08, 0.0], [-3.846, 4.08, 0.0], [-7.693, 9.519, 0.0], [0.0, 4.08, 0.0], [-5.77, 8.159, 0.0], [-5.77, 2.72, 0.0], [-9.616, 8.159, 0.0], [-1.923, 2.72, 0.0], [-5.77, 6.8, 1.923], [-1.923, 6.8, 1.923], [-9.616, 6.8, 1.923], [-1.923, 1.36, 1.923], [-7.693, 5.44, 1.923], [-3.846, 5.44, 1.923], [-11.539, 5.44, 1.923], [0.0, 5.44, 1.923], [-7.693, 4.08, 3.846], [-3.846, 4.08, 3.846], [-7.693, 9.519, 3.846], [0.0, 4.08, 3.846], [-5.77, 8.159, 3.846], [-5.77, 2.72, 3.846], [-9.616, 8.159, 3.846], [-1.923, 2.72, 3.846], [-5.77, 6.803, 5.768], [-1.945, 6.815, 5.793], [-9.621, 6.78, 5.755], [-1.924, 1.354, 5.741], [-7.694, 5.44, 5.783], [-3.858, 5.434, 5.781], [-11.55, 5.424, 5.787], [-0.01, 5.46, 5.737], [0.014, 4.055, 7.6], [-1.926, 2.748, 7.616], [-3.871, 4.069, 7.706], [-5.778, 8.175, 7.679], [-9.623, 8.128, 7.67], [-5.811, 2.747, 7.724], [-7.713, 9.488, 7.714], [-7.712, 4.122, 7.744], [0.021, 5.495, 9.408], [-1.894, 1.355, 9.475], [-3.874, 5.417, 9.642], [-1.915, 6.77, 9.62], [-9.665, 6.784, 9.608], [-7.72, 10.823, 9.659], [-5.786, 6.872, 9.635], [-7.684, 5.443, 9.761], [-1.906, 2.704, 11.371], [-8.303, 7.853, 11.358], [-0.169, 4.456, 11.457], [-2.513, 4.909, 11.643], [0.849, 2.312, 11.566], [-7.734, 3.866, 11.631], [-6.016, 8.101, 11.681], [-4.729, 4.691, 11.88], [-7.767, 10.072, 11.952], [-1.728, 7.112, 11.956], [-6.682, 5.878, 12.202], [-4.058, 6.95, 12.462], [-9.459, 4.77, 12.748], [-3.706, 2.74, 12.763], [1.689, 3.987, 12.777], [-6.163, 3.489, 13.187], [-0.522, 5.586, 13.369], [0.502, 1.159, 13.416], [-1.973, 0.969, 13.682], [-8.485, 7.265, 13.793], [-2.957, 4.851, 14.128], [-4.496, 8.416, 14.542], [-5.777, 5.747, 14.696], [0.281, 3.495, 14.931], [-0.765, 7.558, 15.115], [-6.536, 10.354, 15.217], [-6.415, 3.676, 16.06], [-7.072, 7.836, 15.882], [-0.578, 1.202, 15.883], [-1.441, 5.184, 16.014], [-3.235, 6.813, 17.036], [-8.034, 5.554, 16.916], [2.498, 4.133, 16.762], [-2.299, 2.805, 16.867], [-5.82, 8.293, 18.046], [0.888, 1.542, 17.951], [-0.062, 5.608, 18.024], [-4.9, 4.206, 18.028], [-7.271, 3.553, 18.609], [-8.242, 7.66, 18.468], [-1.485, 0.794, 18.471], [-2.472, 4.849, 18.538], [-4.31, 6.556, 19.444], [-9.106, 5.242, 19.346], [1.462, 3.873, 19.356], [-3.354, 2.47, 19.37], [-1.887, 7.202, 19.939], [-6.716, 5.912, 19.922], [-7.657, 9.974, 19.816], [-0.942, 3.112, 19.861], [-4.415, 8.723, 21.054], [-9.245, 7.375, 20.989], [1.275, 5.943, 21.009], [-3.504, 4.576, 21.044], [-5.309, 6.402, 21.946], [-10.076, 4.991, 21.837], [0.46, 3.57, 21.87], [-4.298, 2.175, 21.946]]}}], "notes_on_the_results": {"notes": ["in 1 of its 3 cells the two crystals have mixed, so the interface isn't abrupt: the barrier there is that of the mixed layer found, and not of the contact's own crystal and face, and the interface energy includes the heat of that reaction, as far as this thin cell and short search let it go", "the search could add or remove atoms at the chemical potentials given, as if from a reservoir, and the interface energy includes what that gained; had the two crystals been their only source, with pure elements left over, the same cells would give 0.81 J/m², or less if those elements reacted in turn"]}, "run_times": ["structure search with the learned potential PET-MAD, 3 runs (88 to 172 atoms): 701 to 2,084 s each on 16 vCPUs (AMD EPYC).", "r²SCAN relaxation in our DFT code, 3 runs (88 to 172 atoms): 36 to 458 s each on 16 vCPUs (AMD EPYC, Intel Xeon).", "r²SCAN single point in our DFT code (88 atoms): 185 s on 16 vCPUs (AMD EPYC).", "r²SCAN single point in our DFT code, 2 runs (129 to 172 atoms): 144 to 178 s each on 16 vCPUs (AMD EPYC)."]}